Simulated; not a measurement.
{"property": "XPS core-level shifts at a defect", "host": "crystalline InGaZnO₄, with Ga and Zn ordered in rows", "formula": "InGaZnO4", "space_group": "P2/m", "defect": "a vacancy of In next to a vacancy of O", "symbol": "v_In–v_O(-1)", "charge": -1, "series": ["Core-level shifts of the host's atoms around native defects in crystalline InGaZnO₄, with Ga and Zn ordered in rows"], "method": "Every value is calculated by DFT, and not measured, in the plane-wave PAW program VASP 6.6.1. The cell has 168 sites, on a lattice from r²SCAN in our DFT code, with one mean-value k-point, a cutoff of 410 eV, a finer grid for the density than usual and the PAW files Ga_d_GW, In_d, O and Zn. The start is the lowest state of this charge in an earlier search of many sites, shapes and spins, in r²SCAN and HSE06. Its relaxation is in the meta-GGA r²SCAN, as a closed shell. That state's bonds, charges and core levels are used to choose at most three atoms, within 5.5 Å of the defect. On that structure, r²SCAN, the screened hybrid HSE06 and the GGA PBEsol give each one's binding energy as the difference of two total energies (ΔSCF), without and with a whole core hole. Its electron leaves the cell, the valence electrons relax, and the atoms and the other core electrons are held. The hole has no spin, and there is no spin–orbit coupling. Such an energy holds a constant of the PAW file, so only its shift is given, from a reference in the same supercell. Our own code aligns each cell with the perfect one by its far atoms' core levels, and takes out the potential of a charged defect's images, as Kumagai and Oba's point charges (Phys. Rev. B 89, 195205) in the crystal's calculated static permittivity. Bader charges are from critic2, with the smooth valence density summed in the whole density's basins, so they can differ from all-electron ones. The warm-ups start from neutral atoms' density, which in a charged cell draws a harmless warning from VASP's mixer (BRMIX).", "definitions": "A positive shift is to a higher binding energy. It's that between two peaks of one sample, with one Fermi level, in the limit of few defects. A defect that moves the Fermi level also moves all the peaks together, which isn't counted. A charged defect's own potential is counted, with no screening by free carriers or by a nearby defect of the other sign. The initial-state part is from the Kohn–Sham core level in the ground state, and the screening part is the rest, which is negative where the electrons screen the hole better than at the reference. The final state is the one that an SCF with a closed shell reached, and there are no satellites, widths or intensities. Few atoms lie beside a dilute defect, so a shift doesn't show that its peak could be seen. A small v is a vacancy.", "lab_check": "This method missed its lab check, whose mark was a mean miss of 25%. On 36 shifts of a host's atom with one or two known bonds changed, r²SCAN's mean miss was 0.63 eV, or 56% of the measured shifts' mean size (59% in HSE06 and 52% in PBEsol). Of the 34 that were measured at 0.3 eV or more, it gave 33 the right sign and 1 almost no shift, but it gave the smaller shift of Si–H in silicon the wrong sign. All are lines of O, C, Si, Ge or As, so no metal's line was checked, and none was measured at a lone defect in a bulk crystal. They are of the same bond at a surface, at an interface or in a film, where its strain, screening and charge differ. Our shift was too large in 13 of the 14 where our defect was charged (mostly O–H), and too small in 15 of the 22 where it was neutral. On 6 shifts between two forms of a guest, mostly in heavily doped or implanted samples, r²SCAN's mean miss was 2.55 eV (89%), with every sign right. Most of that miss is from two shifts in SiO₂ between forms of opposite charge, which it made about 2.5 times too large.", "known_error": "In our tests in r²SCAN, a cell about twice as large moved 35 shifts at 16 charged defects by a mean 0.02 eV (1.5% of their mean size) and at most 0.08, and 12 shifts at 6 neutral ones by a mean 0.04 eV (6%) and at most 0.15, at a deep defect in silicon. A cutoff of 600 eV with harder PAW files for the light elements moved 20 shifts by a mean 0.01 eV (0.7%). Like atoms' core levels in the perfect cells differ by up to 0.04 eV, and mostly by under 0.01, so a shift of under 0.1 eV means little. Searching 61 defects again, with three times the random moves, found a lower state at 7 of their 183 stable charges (4%).", "lines": [{"line": "O 1s", "atom": "O5", "which": "the O whose bonds the defect changes most, or one of several such, which is on or near a site of its own, 2.4 Å from the nearest part of the defect", "neighbours_in_r²SCAN": "1 Zn at 1.88 Å and 2 In at 2.06 Å", "Bader_charge_in_r²SCAN_e": -1.25, "against": "the line of O on the same kind of site in the perfect crystal", "shift_eV": {"r²SCAN": -1.41, "HSE06": -1.46, "PBEsol": -1.34}, "shift_from_the_mean_line_of_all_its_sites_eV": {"r²SCAN": -1.65, "HSE06": -1.7, "PBEsol": -1.57}, "agreement_between_methods": "The three methods agree on the sign. They span 0.12 eV, or 9% of their mean size.", "parts_in_r²SCAN_eV": {"initial_state": -1.54, "screening": 0.13}, "alignment_and_images_included_in_r²SCAN_eV": -0.44, "reference_sites_in_r²SCAN": [{"share": 0.25, "neighbours": "2 Ga at 1.88 to 2.15 Å and 2 Zn at 1.97 to 1.98 Å", "Bader_charge_e": -1.3, "shift_from_the_mean_eV": 0.07}, {"share": 0.25, "neighbours": "2 Ga at 1.89 to 1.90 Å and 2 Zn at 1.99 to 2.34 Å", "Bader_charge_e": -1.3, "shift_from_the_mean_eV": 0.27}, {"is_this_atom's": true, "share": 0.25, "neighbours": "1 Zn at 1.98 Å and 3 In at 2.15 to 2.17 Å", "Bader_charge_e": -1.28, "shift_from_the_mean_eV": -0.24}, {"share": 0.25, "neighbours": "1 Ga at 1.94 Å and 3 In at 2.21 to 2.23 Å", "Bader_charge_e": -1.3, "shift_from_the_mean_eV": -0.1}]}, {"line": "In 3d", "atom": "In3", "which": "the In whose bonds the defect changes most, or one of several such, which is on or near a site of its own, 2.4 Å from the nearest part of the defect", "neighbours_in_r²SCAN": "5 O at 2.08 to 2.23 Å", "Bader_charge_in_r²SCAN_e": 1.87, "against": "the line of In on the same kind of site in the perfect crystal", "shift_eV": {"r²SCAN": 0.1, "HSE06": 0.16, "PBEsol": 0.09}, "shift_from_the_mean_line_of_all_its_sites_eV": {"r²SCAN": 0.07, "HSE06": 0.13, "PBEsol": 0.07}, "agreement_between_methods": "The three methods don't settle the sign, as at least one is within 0.1 eV of zero. They span 0.07 eV, or 60% of their mean size.", "parts_in_r²SCAN_eV": {"initial_state": 0.15, "screening": -0.05}, "alignment_and_images_included_in_r²SCAN_eV": -0.45, "reference_sites_in_r²SCAN": [{"is_this_atom's": true, "share": 0.5, "neighbours": "6 O at 2.17 to 2.23 Å", "Bader_charge_e": 1.94, "shift_from_the_mean_eV": -0.03}, {"share": 0.5, "neighbours": "6 O at 2.15 to 2.21 Å", "Bader_charge_e": 1.94, "shift_from_the_mean_eV": 0.03}]}, {"line": "In 3d", "atom": "In15", "which": "of the In at and around the defect, the one with the largest initial-state shift, which is on or near a site of its own, 3.2 Å from the nearest part of the defect", "neighbours_in_r²SCAN": "6 O at 2.06 to 2.32 Å", "Bader_charge_in_r²SCAN_e": 1.94, "against": "the line of In on the same kind of site in the perfect crystal", "shift_eV": {"r²SCAN": -0.81, "HSE06": -0.83, "PBEsol": -0.76}, "shift_from_the_mean_line_of_all_its_sites_eV": {"r²SCAN": -0.84, "HSE06": -0.86, "PBEsol": -0.78}, "agreement_between_methods": "The three methods agree on the sign. They span 0.07 eV, or 9% of their mean size.", "parts_in_r²SCAN_eV": {"initial_state": -0.82, "screening": 0.01}, "alignment_and_images_included_in_r²SCAN_eV": -0.43, "reference_sites_in_r²SCAN": [{"is_this_atom's": true, "share": 0.5, "neighbours": "6 O at 2.17 to 2.23 Å", "Bader_charge_e": 1.94, "shift_from_the_mean_eV": -0.03}, {"share": 0.5, "neighbours": "6 O at 2.15 to 2.21 Å", "Bader_charge_e": 1.94, "shift_from_the_mean_eV": 0.03}]}], "structure_in_r²SCAN": {"shape": "A 4-fold site of O is empty. A 6-fold site of In is empty. The two empty sites are 2.15 Å apart. The empty site of O is of kind 3 of 4, which has 1 Zn at 1.98 Å and 3 In at 2.15 to 2.17 Å in the perfect crystal. The empty site of In is of kind 2 of 2, which has 6 O at 2.15 to 2.21 Å in the perfect crystal.", "largest_force_eV_per_Å": 0.03, "triplet_above_the_closed_shell_at_this_structure_and_k_point_eV": 2.41, "nearest_and_most_shifted_atoms": {"columns": "atom, x, y and z (Å from the defect's middle), Bader charge (e), and initial-state shift (eV; In 3d, O 1s and Zn 2p) from its own site in the perfect crystal, or for one of the defect's own atoms from its reference", "rows": ["Zn1 0.785 0.448 2.750 +1.27 +0.48", "In2 0.797 2.524 -0.636 +1.87 +0.15", "In3 2.582 -0.571 -0.657 +1.87 +0.15", "O4 -0.763 1.605 -1.659 -1.26 -0.88", "O5 -2.658 -1.547 -1.612 -1.25 -1.54", "O6 1.015 -1.479 -1.680 -1.26 -0.85", "O7 -2.676 0.591 0.707 -1.29 -1.27", "O8 -0.830 -2.635 0.699 -1.29 -1.24", "O9 2.411 1.392 -1.428 -1.26 +0.36", "O10 0.889 2.341 2.620 -1.30 -0.21", "O11 2.490 -0.411 2.714 -1.30 -0.13", "O12 -0.869 -0.508 2.713 -1.29 -0.11", "In13 -2.427 2.292 -0.515 +1.95 -0.61", "In14 0.771 -3.251 -0.523 +1.95 -0.58", "In15 -4.041 -0.492 -0.506 +1.94 -0.82", "In16 -2.449 -3.276 -0.520 +1.94 -0.82"]}, "primitive_cell_Å": ["6.6346 0.0248 0.0275", "-1.6479 2.8543 0.0000", "1.6985 0.9806 8.6074"], "supercell_matrix": [[-2, -3, 1], [0, 3, -1], [-1, -3, -1]], "nearest_image_Å": 13.2}, "run_times": ["r²SCAN relaxation in VASP, with core levels and a triplet's single point (166 atoms): 2,370 s on 16 vCPUs (AMD EPYC).", "r²SCAN relaxation of the perfect cell in VASP, with core levels (168 atoms): 1,183 s on 16 vCPUs (AMD EPYC).", "r²SCAN single point in VASP, and its Bader charges in critic2, 2 runs (166 to 168 atoms): 729 to 760 s each on 16 vCPUs (AMD EPYC).", "r²SCAN single points without a core hole and with each, in VASP, from a semilocal warm-up, 3 runs (166 to 168 atoms): 2,516 to 5,162 s each on 16 vCPUs (AMD EPYC).", "HSE06 single point without a core hole, in VASP, from a semilocal warm-up, 2 runs (166 to 168 atoms): 2,859 to 3,777 s each on 16 vCPUs (AMD EPYC).", "HSE06 single point with a core hole, in VASP, from a semilocal warm-up, 9 runs (166 to 168 atoms): 2,423 to 3,736 s each on 16 vCPUs (AMD EPYC, Intel Xeon).", "PBEsol single points without a core hole and with each, in VASP, from a semilocal warm-up, 3 runs (166 to 168 atoms): 609 to 3,202 s each on 16 vCPUs (AMD EPYC).", "PBEsol single point without a core hole, in VASP, from a semilocal warm-up (168 atoms): 293 s on 16 vCPUs (AMD EPYC)."]}